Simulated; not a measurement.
{"formula": "PdIrVS4", "space_group": "Imma", "property": "orbital make-up of the electronic states", "method": {"name": "r²SCAN, with Löwdin's projections of the states", "program": "our DFT code", "known_error": "In our tests on 61 crystals, our DFT code and VASP agreed within 0.05 eV on a centre and 1 point on a share nine times in ten, but another choice of orbitals often changes a share by 10 to 60% of itself, and typically moves a centre by 0.1 eV, or by 0.3 for an early metal's d and 0.7 for a metal's p."}, "notes": ["Our DFT code projects the states on free atoms' orbitals, made orthogonal by Löwdin's method, and our own script averages over energy, so counts and shares are approximate.", "A shell's centre is the mean energy of the middle 80% of its filled states, over all its element's atoms, and its marks are the means around their 10% and 90% points. Its count includes its share of the bonds, so a formally empty shell has one too.", "Energies are from the Fermi level, and states are counted down to −12 eV, or −17 for V 3d and S 3p. A shell may have gaps between its marks, so its centre is a mean and needn't be a level. Weight in a distant band can pull a mark far out, and the centre too.", "Densities of states are of both spins, and are converged to about 5%, except beside narrow peaks and in dips. Those at the Fermi level are averaged over about 0.1 eV, so beside a steep edge they take in its tail.", "The rest of the states lies in shells that aren't named, such as most elements' outer s, or in no orbital, as between the atoms. Most metals' empty p shells aren't projected on, so their neighbours' counts and shares take in part of that weight.", "These states are calculated without spin–orbit coupling, which would split Ir 5d.", "The remaining notes are on the crystal's structure and ground state.", "Without a U, r²SCAN can turn an insulating sulfide or selenide with moments into a metal, as r²SCAN did GaV₄S₈ in our tests, though most such metals had no gap in HSE06 either.", "r²SCAN can give a metal moments that are too large, or that the real one lacks, and can choose the wrong order."], "caution": "The crystal's structure or ground state is in some doubt; see the notes after the results.", "structure": {"cell": {"a": 7.04, "b": 7.375, "c": 9.456}, "sites": [["Pd", "4e", 0, 0.25, 0.6265], ["Ir", "4a", 0, 0, 0], ["V", "4c", 0.25, 0.25, 0.25], ["S", "8h", 0, 0.0274, 0.2508], ["S", "8i", 0.2139, 0.25, -0.005]], "relaxed_in": "r²SCAN", "starting_structure": "a calculated one from the Alexandria database"}, "values": {"filled_shells": {"Pd 4d": {"electrons_per_atom": 9.0, "centre_eV": -2.92, "lower_mark_eV": -5.5, "upper_mark_eV": -1.0}, "Ir 5d": {"electrons_per_atom": 7.5, "centre_eV": -3.28, "lower_mark_eV": -6.2, "upper_mark_eV": -0.9}, "V 3d": {"electrons_per_atom": 3.7, "centre_eV": -2.07, "lower_mark_eV": -6.1, "upper_mark_eV": -0.3}, "S 3p": {"electrons_per_atom": 4.5, "centre_eV": -4.26, "lower_mark_eV": -6.5, "upper_mark_eV": -1.3}}, "states_at_the_fermi_level_per_eV_per_atom": 0.53, "mean_states_per_eV_per_atom_in_ranges_from_the_fermi_level": {"−1.5 to 0 eV": 0.75, "−0.3 to 0 eV": 0.53, "0 to 0.3 eV": 0.53, "0 to 1.5 eV": 0.32}, "shares_at_the_fermi_level_percent": {"S 3p": 39, "V 3d": 23, "Pd 4d": 20, "Ir 5d": 12, "the rest": 5}, "states_at_the_fermi_level_per_eV_per_atom_of_its_element": {"Pd 4d": 0.75, "Ir 5d": 0.43, "V 3d": 0.86, "S 3p": 0.36}}, "ground_state": {"method": "r²SCAN", "program": "our DFT code", "energy_above_hull_meV_per_atom": 95, "magnetic_order": "ferromagnetic", "kind_of_order_is_decided_in_this_method": false}, "notes_on_the_results": {"notes": ["Within 1.5 eV of the Fermi level the density of states, per eV and atom and averaged over about 0.1 eV, is highest (1.05) at −1.35 eV. Within 1.5 eV of the Fermi level it is lowest (0.030) at +1.00 eV.", "The remaining notes are on the crystal's structure and ground state.", "The magnetic order is undecided, since the lowest states are too close to rank with confidence."]}, "run_times": {"this_property": ["Our DFT code, r²SCAN single point with density of states (14 atoms, 7×7×7 k-mesh, 13×13×13 k-mesh for the density of states, spin-polarised): 95 s on 16 vCPUs (AMD EPYC)."]}}